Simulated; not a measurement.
{"formula": "ScNbO4", "space_group": "P2/c", "property": "core-level binding energy in X-ray photoemission", "of": {"line": "Nb 3d5/2"}, "method": {"name": "HSE06 without the valence electrons' spin–orbit coupling, with a core electron taken out of one atom in a supercell of 48 atoms, and the valence electrons relaxed (ΔSCF)", "program": "dft", "known_error": "In our tests without moments, this calculation in HSE06 put 15 measured lines of elements past Ti too low by 0.4 to 2.8 eV, so only differences between one element's crystals should be set against measurements."}, "notes": ["The hole leaves the supercell charged. The DFT code adds 0.51 eV for its periodic images, with the electrons' permittivity of 4.7 to 5.2 that it gives in r²SCAN.", "Counted from the valence band's top, an energy tells as much of that top as of the atom's charge, and a spectrum that is counted from the Fermi level would lie higher.", "The energies are the calculation's own, with no measured line to set their scale. In the supercell, the DFT code's search for a lower state of the electrons was off. Satellites, vibrations and surfaces are left out.", "The remaining notes are on the crystal's structure and ground state.", "In a wide-gap oxide of Ti, V, Nb, Ta, Mo or W, the gap in r²SCAN is typically 0 to 15% below the measured edge of absorption, by our tests."], "values": {"binding_energy_from_the_valence_band_top_eV": 202.85, "counted_from": "the valence band's top"}, "structure": {"cell": {"a": 4.821, "b": 5.689, "c": 5.093, "beta": 91.08}, "sites": [["Sc", "2e", 0, 0.1824, 0.25], ["Nb", "2f", 0.5, 0.6838, 0.25], ["O", "4g", 0.236, 0.1144, 0.5928], ["O", "4g", 0.2815, 0.3937, 0.0621]], "relaxed_in": "r²SCAN", "starting_structure": "a calculated one from the Materials Project"}, "ground_state": {"method": "r²SCAN", "program": "dft", "energy_above_hull_meV_per_atom": 0, "magnetic_order": "none"}, "notes_on_the_results": {"notes": ["The same calculation in plain r²SCAN gives 204.64 eV. Part of that difference is the core's own, and alike in all of the element's crystals."]}, "run_times": {"this_property": ["HSE06 single point (12 atoms, 32 k-points): 12 s on 16 vCPUs (AMD EPYC).", "r²SCAN DFPT permittivity and Born charges with their ground state (12 atoms, 72 k-points, further k-points of its own for the field's response): 8 s on 16 vCPUs (AMD EPYC).", "pydefect, image-charge correction: 1 s on 4 vCPUs (AMD EPYC).", "HSE06 ΔSCF core-level binding energy from a ground state and a spin-polarised core-hole run (48 atoms, 2×2×2 k-mesh): 5.6 min on 16 vCPUs (AMD EPYC).", "r²SCAN single point (12 atoms, 32 k-points): 6 s on 4 vCPUs (AMD EPYC).", "r²SCAN ΔSCF core-level binding energy from a ground state and a spin-polarised core-hole run (48 atoms, 2×2×2 k-mesh): 34 s on 16 vCPUs (AMD EPYC).", "Together these used 1.7 vCPU-hours."]}}